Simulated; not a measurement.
{"title": "CCl₄ breaking its C–Cl bond, on bare MgO(100)", "sort": "an etchant's dissociation", "process": "chemical etching, by neutral molecules or atoms in a vacuum, with no ions, light or solvent", "equation": "the surface + CCl₄(g) → CCl₃ (on 2 Mg) + Cl (on 2 Mg), where the CCl₃ is held only through its Cl, with no bond from its C to the surface", "notation": "A star marks an atom that is bound to the rest of the solid, a dot a dangling bond, and (g) one molecule or atom in the gas.", "surface": "bare MgO(100).", "molecules": ["CCl₄, carbon tetrachloride"], "series": [{"series": "A molecule breaks one of its bonds on a bare surface (the surface: bare MgO(100))", "what_changes": "the etchant", "here": "CCl₄"}, {"series": "A molecule breaks one of its bonds on a bare surface (the etchant: CCl₄)", "what_changes": "the surface and its site", "here": "bare MgO(100)"}], "method": {"slab": "The slab was cut from the bulk crystal, with 3 planes, of which the lowest is held. Its back is bare and relaxed. For this record DFT relaxed all but the 32 held atoms of the slab's 96 (Mg₄₈O₄₈), in a periodic cell of 11.87 by 11.87 Å at 90° (1.41 nm²) that is 22.5 Å high. The cell's sides and the held atoms' places were set beforehand, with our DFT code, another plane-wave PAW code.", "dft": "Plane-wave PAW DFT in VASP 6.6.1, with a cutoff of 500 eV, the Γ point alone, Gaussian smearing of 0.01 eV and a dipole correction. Each gas is one molecule in a box, at the same cutoff. The PAW datasets are VASP's C_GW_new, Cl_h, Mg and O_GW_new, whose projectors are applied in real space on slabs. Structures were converged on r²SCAN+rVV10's own forces, to 0.03 eV/Å unless a doubt says otherwise, by our optimiser, in which a learned potential only chooses the next point. Each energy is then a single point from a fresh start, with its total moment held at a whole number. Where a closed shell on a slab had orbitals that polarise easily, or a narrow gap, a start with opposed moments was tried too, and a triplet if that won, if the gap was narrow or, in r²SCAN+rVV10, if one atom had filled and empty levels close together. A molecule with a small gap was tried at other total moments. Other methods began from r²SCAN+rVV10's moments, and on a slab kept an open shell's total. The lowest state is given, and that search can miss a lower one. The values in HSE06-D3(BJ), rev-vdW-DF2 and RPBE are such single points on r²SCAN+rVV10's structures, and not those methods' own minima or saddles. RPBE has no dispersion term, so can put a state that dispersion binds, as it does a large adsorbed molecule, far too high. The values on a finer k-mesh are single points on the same structures. Short launches in RPBE start each run, seed its spins, and print the charges of r²SCAN+rVV10's orbitals, which they then hold still. Their energies and forces, of which VASP can warn, aren't used. HSE06's exact exchange is on VASP's coarser grid (PRECFOCK = Fast), which by an estimate puts about 1% of such cases off by 0.02 to 0.05 eV, or over 10% of a small value.", "search": "Paths were searched with the potential PET-MAD (PET-MAD-S 1.6, learned from r²SCAN without spin), with D3(BJ) added. From 1 choice of reacting atoms it relaxed 96 poses with the bonds half made, tried to climb from 2 of them to saddles, and drove the bonds from 10 other starts, and found 12 paths, repeats included. One of the lowest paths was then tried in DFT. Each saddle has a negative curvature in DFT, and was followed down on both sides. A lower path, or another reaction altogether, may exist. Any barrier between the gas and the path's start wasn't searched for in DFT. Beside those counts, a second search from 22 new starts, with another learned potential, offered DFT two further paths. The lowest product was sought from poses of the whole gas, and then by 205 relaxations in another learned potential, with the fragments set down at random sites or as in like cases' products. DFT relaxed 4 of the forms that those searches gave. The times that are listed leave out those searches' runs on the potentials.", "zero_point_terms": "They are harmonic, from the vibrations of 15 atoms at and around the reacting bonds, with all the others held. DFT's are from central differences of 0.03 Å, which soften the turning of an X–H, so that a free H₂'s or HF's reads up to about 200i cm⁻¹. "}, "known_errors": ["This sort of step hasn't been checked against measurements. Where 17 saddles from the same search were set against experiments, mostly for small molecules on silicon and metals, r²SCAN+rVV10's energy from the gas was off by 0.38 eV on average (70% of their mean size), and too low in 16. These checks, and any counts of repeated searches, are from calculations in our DFT code, another code. The quickest 26 of 28 steps that were searched afresh in both codes had the same sort of outcome, though in one a search found only a part of the path. Their r²SCAN+rVV10 barriers and other energies differed by a mean 0.018 eV (under 2%), and by at most 0.05 eV but for two reaction energies (0.13 and 0.28 eV), whose searches probably found different products. The other 2 weren't compared.", "In a random 44 steps with a whole barrier, a harder search from another seed moved that by a mean 0.04 eV (3%), and lowered no highest saddle by over 0.05 eV, but in two it found only a barrier 0.3 or 0.5 eV (5 or 48%) higher. Of eight with a partial or stray path, it lowered one by 1.05 eV (75% of those barriers' mean). Of 11 with no barrier, it gave a saddle in one. ", "Energies are electronic ones, extrapolated to no smearing, with no zero-point, thermal or entropy terms and no spin–orbit coupling. They hold for this slab and coverage, and the slab's size wasn't varied for this case.", "The usual search tries only some starts, at nearby pairs of sites, so for a dissociation it can miss a much easier route, such as an attack from another side or by a farther atom."], "doubts": ["Some of these results are doubtful; see the notes after them."], "reacting_bonds": {"mechanism_searched": "One C–Cl bond parts. The halves were drawn towards open atoms of the surface, but are free to end anywhere, or to part further.", "site_and_mechanism": "with Cl drawn to Mg and C to O", "bonds_to_break": ["Cl98–C97"], "pairs_that_the_search_drew_together": ["Mg65–Cl98", "O81–C97"]}, "outcome": "One saddle was found on the path. The lowest product found with no other bond of the gas parted is CCl₃ (on 3 Mg and 1 O) + Cl (on 1 Mg).", "values": [{"quantity": "barrier", "definition": "The energy of the saddle less that of the path's start.", "eV": {"r²SCAN+rVV10": 1.42, "HSE06-D3(BJ)": 1.57, "rev-vdW-DF2": 1.59, "RPBE": 1.52, "r²SCAN+rVV10 on a finer k-mesh": 1.42}, "agreement": "The slab's 3 methods with dispersion span 0.17 eV, or 12% of r²SCAN+rVV10's value.", "zero_point_term_to_add_eV": {"r²SCAN+rVV10": -0.07}}, {"quantity": "saddle's energy from the gas", "definition": "The energy of the saddle less that of the reactants apart. It's negative where the saddle lies below the gas's level.", "eV": {"r²SCAN+rVV10": 0.88, "HSE06-D3(BJ)": 0.88, "rev-vdW-DF2": 1.15, "RPBE": 1.78, "r²SCAN+rVV10 on a finer k-mesh": 0.88}, "agreement": "The slab's 3 methods with dispersion agree on the sign, and span 0.27 eV, or 31% of r²SCAN+rVV10's value. RPBE, without dispersion, has the same sign as r²SCAN+rVV10.", "zero_point_term_to_add_eV": {"r²SCAN+rVV10": -0.05}}, {"quantity": "reverse barrier", "definition": "The energy of the saddle less that of the path's end.", "eV": {"r²SCAN+rVV10": 0.04, "HSE06-D3(BJ)": 0.03, "rev-vdW-DF2": 0.06, "RPBE": 0.05, "r²SCAN+rVV10 on a finer k-mesh": 0.05}, "agreement": "The slab's 3 methods with dispersion span 0.03 eV.", "zero_point_term_to_add_eV": {"r²SCAN+rVV10": -0.01}}, {"quantity": "largest rise", "definition": "Each method's own largest rise from one state to a later one, between the reactants and the products, among the states that it calculated. In r²SCAN+rVV10 it's from the path's start to the saddle.", "eV": {"r²SCAN+rVV10": 1.42, "HSE06-D3(BJ)": 1.57, "rev-vdW-DF2": 1.59, "RPBE": 1.78, "r²SCAN+rVV10 on a finer k-mesh": 1.42}, "agreement": "The slab's 3 methods with dispersion span 0.17 eV, or 12% of r²SCAN+rVV10's value.", "zero_point_term_to_add_eV": {"r²SCAN+rVV10": -0.07}}, {"quantity": "adsorption energy", "definition": "The energy of the path's start less that of the reactants apart. It's negative where the gas binds, before it reacts. Only places near the reacting sites were searched.", "eV": {"r²SCAN+rVV10": -0.54, "HSE06-D3(BJ)": -0.69, "rev-vdW-DF2": -0.44, "RPBE": 0.26, "r²SCAN+rVV10 on a finer k-mesh": -0.54}, "agreement": "The slab's 3 methods with dispersion agree on the sign, and span 0.25 eV, or 46% of r²SCAN+rVV10's value. RPBE, without dispersion, has the opposite sign to r²SCAN+rVV10.", "zero_point_term_to_add_eV": {"r²SCAN+rVV10": 0.02}}, {"quantity": "reaction energy", "definition": "The energy of the path's end less that of the reactants apart. It's negative where the step releases energy. The product is the minimum in which this path ends, and may not be the lowest.", "eV": {"r²SCAN+rVV10": 0.83, "HSE06-D3(BJ)": 0.85, "rev-vdW-DF2": 1.09, "RPBE": 1.73, "r²SCAN+rVV10 on a finer k-mesh": 0.84}, "agreement": "The slab's 3 methods with dispersion agree on the sign, and span 0.26 eV, or 31% of r²SCAN+rVV10's value. RPBE, without dispersion, has the same sign as r²SCAN+rVV10.", "zero_point_term_to_add_eV": {"r²SCAN+rVV10": -0.04}}, {"quantity": "reaction energy to the lowest product found", "definition": "The energy of the same bond's splitting, to the lowest product of a separate search over sites and conformers, which a learned potential proposed and DFT relaxed. No path to that product was calculated. This case's series take this value. In it C97 is bonded to O81, Cl100, Cl101 and Cl99; Cl98 is bonded to Mg77. The lowest product also has Mg33–O81 parted, which its energy includes.", "eV": {"r²SCAN+rVV10": -1.46, "HSE06-D3(BJ)": -1.68, "rev-vdW-DF2": -1.19, "RPBE": -0.28, "r²SCAN+rVV10 on a finer k-mesh": -1.45}, "agreement": "The slab's 3 methods with dispersion agree on the sign, and span 0.49 eV, or 34% of r²SCAN+rVV10's value. RPBE, without dispersion, has the same sign as r²SCAN+rVV10."}], "rate_constants": {"about": "log₁₀ of rates in s⁻¹ over one saddle at one site, by harmonic transition-state theory. Each takes its method's energies, and r²SCAN+rVV10's quantum vibrations of the atoms that the zero-point terms cover, with those under 50 cm⁻¹ raised to that. The spread is that of the methods with dispersion. It isn't the whole error, since tunnelling, other paths, anharmonic motion and the other atoms' entropy are left out. None is given where a barrier is too low for the theory, or from a molecule that the method binds by under 3kT. They haven't been checked against measurements, and aren't rates of growth or etching.", "tables": [{"of": "From the gas over the saddle. It's for a free site and an ideal gas at 1 Torr, and holds while adsorbed molecules mostly desorb again. None is given where they would mostly fill the site.", "rates": [{"celsius": 25, "log10_per_second": {"r²SCAN+rVV10": -11.8, "HSE06-D3(BJ)": -11.8, "rev-vdW-DF2": -16.4, "RPBE": -27.1}, "spread_in_decades": 4.6}, {"celsius": 250, "log10_per_second": {"r²SCAN+rVV10": -5.0, "HSE06-D3(BJ)": -5.0, "rev-vdW-DF2": -7.6, "RPBE": -13.7}, "spread_in_decades": 2.6}, {"celsius": 600, "log10_per_second": {"r²SCAN+rVV10": -1.2, "HSE06-D3(BJ)": -1.2, "rev-vdW-DF2": -2.8, "RPBE": -6.4}, "spread_in_decades": 1.6}]}, {"of": "From the path's start over the saddle. The molecule can desorb instead, so this doesn't rank gases by how readily they react.", "rates": [{"celsius": 25, "log10_per_second": {"r²SCAN+rVV10": -9.0, "HSE06-D3(BJ)": -11.6, "rev-vdW-DF2": -11.9, "RPBE": null}, "spread_in_decades": 2.9}, {"celsius": 250, "log10_per_second": {"r²SCAN+rVV10": 1.2, "HSE06-D3(BJ)": -0.3, "rev-vdW-DF2": -0.4, "RPBE": null}, "spread_in_decades": 1.6}, {"celsius": 600, "log10_per_second": {"r²SCAN+rVV10": 6.7, "HSE06-D3(BJ)": 5.8, "rev-vdW-DF2": 5.7, "RPBE": null}, "spread_in_decades": 1.0}]}, {"of": "Backwards from the path's end over the saddle.", "rates": [{"celsius": 25, "log10_per_second": {"r²SCAN+rVV10": null, "HSE06-D3(BJ)": null, "rev-vdW-DF2": 11.8, "RPBE": null}}]}]}, "states": {"about": "All of these are r²SCAN+rVV10's, unless a key names another method. An atom's number is its place in the cell, and a bonded neighbour is any atom within about 1.3 times the sum of the covalent radii, which at a saddle can be a mere contact. Energies count from the surface before the step, with any arriving gas far away. An imaginary wavenumber is from DFT's curvature along a direction that the optimiser's model gave, so its size is roughly a lower limit. An atom's moment is that within its Voronoi cell. A slab's gap and edges are those of the whole thin slab at its k-points, surface states and underside included, so they aren't the material's own. Where a molecule has no bound empty level, its LUMO is a state of its box. The dipole is the whole cell's, and is positive where its positive end is on top. Bader's charges are from VASP's smooth valence density, in basins that critic2 found, and in tests lay up to 0.23 e from those of our DFT code (about 6% of Si's, and 10% of H's). ", "in_order": [{"state": "the surface before the step", "is": "a minimum", "bonded_neighbours_Å": {"Mg65": "O49 2.07, O93 2.10, O84 2.10, O96 2.10, O81 2.10", "O81": "Mg69 2.10, Mg66 2.10, Mg70 2.10, Mg65 2.10, Mg33 2.12"}, "bader_charges_e": {"Mg65": 1.67, "O81": -1.67}, "gap_eV": {"r²SCAN+rVV10": 4.07, "HSE06-D3(BJ)": 4.87}, "band_edges_from_the_vacuum_eV": {"r²SCAN+rVV10": {"highest_filled": -5.46, "lowest_empty": -1.39}, "HSE06-D3(BJ)": {"highest_filled": -6.11, "lowest_empty": -1.24}}, "dipole_e_Å": -0.01}, {"state": "the arriving gas", "is": "a molecule of CCl₄", "lengths_Å": {"Cl98–C97": 1.77}, "bonded_neighbours_Å": {"C97": "Cl101 1.77, Cl100 1.77, Cl98 1.77, Cl99 1.77", "Cl98": "C97 1.77"}, "bader_charges_e": {"C97": 0.5, "Cl98": -0.12}, "homo_lumo_gap_eV": {"r²SCAN+rVV10": 5.34, "HSE06-D3(BJ)": 6.58}}, {"state": "the path's start", "is": "a minimum", "energy_eV": -0.54, "lengths_Å": {"Cl98–C97": 1.77, "Mg65–Cl98": 3.61, "O81–C97": 3.58}, "bonded_neighbours_Å": {"Mg65": "O49 2.07, O81 2.10, O93 2.10, O96 2.10, O84 2.10", "O81": "Mg70 2.09, Mg66 2.09, Mg33 2.10, Mg69 2.10, Mg65 2.10", "C97": "Cl100 1.77, Cl98 1.77, Cl101 1.78, Cl99 1.78", "Cl98": "C97 1.77"}, "bader_charges_e": {"Mg65": 1.68, "O81": -1.65, "C97": 0.49, "Cl98": -0.14, "sum over the atoms from the gas": -0.06}, "gap_eV": {"r²SCAN+rVV10": 2.49, "HSE06-D3(BJ)": 3.73}, "dipole_e_Å": 0.1, "other_bonds_since_the_reactants": "Mg70–Cl99 formed"}, {"state": "the saddle", "is": "a saddle", "energy_eV": 0.88, "lengths_Å": {"Cl98–C97": 3.69, "Mg65–Cl98": 2.67, "O81–C97": 3.68}, "imaginary_wavenumber_per_cm": 236, "bonded_neighbours_Å": {"Mg65": "O93 2.07, O81 2.10, O96 2.11, O49 2.15, O84 2.19, Cl98 2.67", "O81": "Mg33 2.07, Mg70 2.09, Mg69 2.09, Mg66 2.09, Mg65 2.10", "C97": "Cl100 1.68, Cl101 1.69, Cl99 1.70", "Cl98": "Mg65 2.67"}, "bader_charges_e": {"Mg65": 1.68, "O81": -1.66, "C97": 0.34, "Cl98": -0.51, "sum over the atoms from the gas": -0.53}, "moments_muB": {"cell": 0.0, "C97": 0.69, "O84": -0.49, "Cl98": -0.43}, "gap_eV": {"r²SCAN+rVV10": 0.7, "HSE06-D3(BJ)": 1.67}, "dipole_e_Å": -0.23, "other_bonds_since_the_reactants": "Mg66–Cl101 and Mg70–Cl99 formed"}, {"state": "the path's end", "is": "a minimum", "energy_eV": 0.83, "lengths_Å": {"Cl98–C97": 4.07, "Mg65–Cl98": 2.7, "O81–C97": 3.91}, "bonded_neighbours_Å": {"Mg65": "O93 2.07, O81 2.10, O96 2.11, O49 2.14, O84 2.19, Cl98 2.70", "O81": "Mg33 2.08, Mg70 2.09, Mg66 2.09, Mg69 2.09, Mg65 2.10", "C97": "Cl100 1.69, Cl101 1.71, Cl99 1.71", "Cl98": "Mg65 2.70, Mg69 2.96"}, "bader_charges_e": {"Mg65": 1.68, "O81": -1.66, "C97": 0.35, "Cl98": -0.51, "sum over the atoms from the gas": -0.53}, "moments_muB": {"cell": 0.0, "C97": 0.66, "O84": -0.48, "Cl98": -0.43}, "gap_eV": {"r²SCAN+rVV10": 1.16, "HSE06-D3(BJ)": 2.11}, "dipole_e_Å": -0.23, "other_bonds_since_the_reactants": "Mg66–Cl101, Mg69–Cl98 and Mg70–Cl99 formed"}]}, "structures": {"about": "Positions in Å of the reacting groups and the atoms that hold them, with the vacuum along +z. The minima and saddles are r²SCAN+rVV10's. The slab is periodic in its plane, so two bonded atoms may be printed a cell apart.", "the path's start": "Mg33 13.33 13.34 8.11; O49 11.85 11.86 8.11; Mg65 11.85 11.86 10.19; Mg66 11.85 14.82 10.20; Mg69 14.82 11.86 10.19; Mg70 14.81 14.82 10.20; O81 13.33 13.34 10.21; O84 13.33 10.37 10.24; O93 10.36 13.34 10.23; O96 10.36 10.37 10.23; C97 13.60 13.79 13.75; Cl98 13.80 12.11 13.22; Cl99 14.89 14.80 13.06; Cl100 13.69 13.86 15.51; Cl101 12.02 14.40 13.22", "the saddle": "Mg33 13.33 13.34 8.13; O49 11.85 11.85 8.13; Mg65 11.82 11.89 10.27; Mg66 11.85 14.82 10.20; Mg69 14.84 11.89 10.23; Mg70 14.81 14.83 10.20; O81 13.34 13.34 10.20; O84 13.35 10.33 10.17; O93 10.35 13.34 10.23; O96 10.36 10.37 10.22; C97 13.33 14.40 13.72; Cl98 13.04 10.95 12.45; Cl99 14.79 14.98 13.10; Cl100 13.32 13.30 14.99; Cl101 11.86 14.99 13.10", "the path's end": "Mg33 13.33 13.34 8.13; O49 11.85 11.85 8.13; Mg65 11.82 11.89 10.27; Mg66 11.85 14.83 10.20; Mg69 14.84 11.89 10.23; Mg70 14.81 14.83 10.20; O81 13.33 13.34 10.20; O84 13.35 10.32 10.16; O93 10.35 13.34 10.23; O96 10.37 10.37 10.22; C97 13.27 14.76 13.84; Cl98 13.10 10.94 12.44; Cl99 14.74 15.22 13.11; Cl100 13.24 13.33 14.74; Cl101 11.82 15.25 13.07"}, "notes_on_the_results": {"doubts": ["At the saddle none of the step's own bonds is clearly forming or breaking: each is either well beyond a bond's length or little changed by the unstable mode, in which C97 moves most. So it's either a very loose saddle or that of another motion on the way, such as a group's turning. Values that rest on it are this path's, and a better path may lie lower."]}, "run_times": ["search for the step's paths with the learned potential PET-MAD and D3(BJ) (101 atoms): 1,237 s on 16 vCPUs (AMD EPYC).", "starts for a second search with the learned potential PET-MAD and D3(BJ) (101 atoms): 326 s on 8 vCPUs (AMD EPYC).", "searches for saddles and their ends with a learned potential, and not DFT (101 atoms): 181 s on one shared H100.", "single points on a second search's paths with the learned potential PET-MAD and D3(BJ) (101 atoms): 82 s on 4 vCPUs (AMD EPYC).", "r²SCAN+rVV10 relaxation in VASP, with the learned potential PET-MAD choosing the steps, 6 runs (96 to 101 atoms): 245 to 520 s each on 32 vCPUs (AMD EPYC, Intel Xeon).", "r²SCAN+rVV10 single point in VASP, after a rough start in RPBE, 17 runs (96 to 101 atoms): 185 to 5,037 s each on 32 vCPUs (AMD EPYC, Intel Xeon).", "r²SCAN+rVV10 relaxation of a molecule in VASP, with the learned potential PET-MAD choosing the steps (5 atoms): 135 s on 8 vCPUs (AMD EPYC).", "r²SCAN+rVV10 single point of a molecule in VASP, after a rough start in RPBE, 2 runs (5 atoms): 59 to 155 s each on 8 vCPUs (AMD EPYC).", "r²SCAN+rVV10 search for saddles and their ends in VASP, with the learned potential PET-MAD choosing the steps, 2 runs (101 atoms): 27,806 to 40,413 s each on 32 vCPUs (AMD EPYC).", "rev-vdW-DF2 single point in VASP, after a rough start in RPBE, 5 runs (96 to 101 atoms): 162 to 588 s each on 16 vCPUs (AMD EPYC, Intel Xeon).", "RPBE single point in VASP, after a rough start in RPBE, 5 runs (96 to 101 atoms): 157 to 554 s each on 16 vCPUs (AMD EPYC, Intel Xeon).", "HSE06-D3(BJ) single point in VASP, after a rough start in RPBE, 5 runs (96 to 101 atoms): 268 to 960 s each on 32 vCPUs (AMD EPYC, Intel Xeon).", "rev-vdW-DF2 single point of a molecule in VASP, after a rough start in RPBE (5 atoms): 35 s on 8 vCPUs (AMD EPYC).", "RPBE single point of a molecule in VASP, after a rough start in RPBE (5 atoms): 22 s on 8 vCPUs (AMD EPYC).", "HSE06-D3(BJ) single point of a molecule in VASP, after a rough start in RPBE (5 atoms): 29 s on 8 vCPUs (AMD EPYC).", "r²SCAN+rVV10 force constants by finite differences in VASP, 4 runs (96 to 101 atoms): 4,100 to 9,621 s each on 32 vCPUs (AMD EPYC, Intel Xeon).", "r²SCAN+rVV10 force constants by finite differences in VASP (5 atoms): 765 s on 8 vCPUs (AMD EPYC)."]}